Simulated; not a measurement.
{"formula": "GdFeO3", "space_group": "Pnma", "property": "relaxed structure and ground state", "method": {"name": "PBE+U (U = 3.5 eV on Fe)", "program": "dft", "in_general": "The crystal is relaxed with density functional theory in a plane-wave PAW code, using PBE+U, with spin. That is PBE, a GGA functional, with Dudarev's U of 2.4 eV on V, 2.8 eV on Cr, 3.9 eV on Mn, 3.5 eV on Fe, 3.32 eV on Co, 6.2 eV on Ni, 4.38 eV on Mo and 6.2 eV on W. DFT starts from a learned potential's guess (PET-MAD or PET-OMat) where that lies near the starting structure, and from the starting structure too where the guess goes far. A few collinear magnetic orders are tried wherever a moment survives, and the relaxation keeps the starting symmetry unless such an order, or an order of the orbitals, lowers it. All this is at 0 K, for perfectly ordered crystals, without zero-point energy, spin–orbit coupling or long-range dispersion forces. Each U acts on the metal's d orbitals, made orthogonal to its neighbours' orbitals. The values are those that Wang et al. use (2021, Sci. Rep. 11, 15496), but we refitted V's, Cr's and Fe's to measured enthalpies, since theirs act on other orbitals and are too strong on these. With a U the d electrons can settle in several states. So where a magnetic ion's electrons have a choice of orbitals, or a magnet has little or no gap, the DFT code searches for the lowest state within the cell. Where its orbitals have less symmetry than the crystal, the atoms are free to follow.", "caveats": ["The reference energies of O₂, F₂, Cl₂ and each metal with a U, and most values of U, were fitted to measured formation enthalpies, which may have included this crystal's."]}, "values": {"volume_Å3_per_atom": 11.84, "density_g_per_cm3": 7.32, "formation_energy_eV_per_atom": -2.741, "band_gap_eV": 2.1, "least_direct_gap_eV": 2.1, "magnetic_order": "antiferromagnetic", "net_spin_moment_μB_per_formula_unit": 0.0, "largest_atomic_spin_moment_μB": 6.79}, "structure": {"cell": {"a": 5.671, "b": 7.757, "c": 5.385}, "sites": [["Gd", "4c", 0.0651, 0.25, 0.4821], ["Fe", "4a", 0, 0, 0], ["O", "4c", 0.4623, 0.25, 0.6081], ["O", "8d", 0.1979, 0.5561, 0.6963]], "relaxed_in": "PBE+U (U = 3.5 eV on Fe)", "starting_structure": "a measured one from the Crystallography Open Database", "before_relaxation": {"space_group": "Pnma", "cell": {"a": 5.609, "b": 7.669, "c": 5.349}, "sites": [["Gd", "4c", 0.0629, 0.25, 0.4846], ["Fe", "4a", 0, 0, 0], ["O", "4c", 0.4569, 0.25, 0.6116], ["O", "8d", 0.1979, 0.5521, 0.696]]}}, "measured": ["Measured at an unlisted temperature: a = 5.609 Å, b = 7.669 Å and c = 5.349 Å (Blasco et al., Journal of Solid State Chemistry 179, 898, 2006; COD 1528359). The relaxed volume is 3.0% larger. In the measured cell, the relaxed fractional coordinates put every atom within 0.04 Å of its measured place."], "notes_on_the_results": {"notes": ["Relaxed GdFeO₃: space group Pnma, 20 atoms in the primitive cell, 11.84 Å³ per atom, 7.32 g/cm³", "Neighbours: Gd has 8 O at 2.28 to 2.75 Å [1 more O at 3.23 Å]. Fe has 6 O (2 at 2.03, 2 at 2.04 and 2 at 2.06 Å) [FeO₆ octahedron]. O1 has 2 Fe at 2.04 Å (145° apart) and 2 Gd at 2.28 and 2.35 Å. O2 has 2 Fe at 2.03 and 2.06 Å (146° apart) and 3 Gd (1 at 2.33, 1 at 2.54 and 1 at 2.75 Å). The shortest Gd–Fe distance is 3.14 Å, Gd–Gd 3.78 Å and Fe–Fe 3.88 Å.", "Formation energy: −2.741 eV per atom, from hcp Gd (space group P6_3/mmc, antiferromagnetic in PBE, unlike the real metal), Fe's fitted energy and O₂'s fitted energy.", "Magnetism: antiferromagnetic, with no net moment. Fe spins are opposed in all of the Fe–Fe pairs at 3.88 Å and in all at 3.91 Å. Gd spins are opposed in all of the Gd–Gd pairs at 3.78 Å and in all at 3.95 Å. The spins form (011) layers 1.0 to 1.2 Å apart, two up and two down. The pairs of Fe spins that O bridges at over 140° are Fe–O–Fe at 3.88 Å (145°) and 3.91 Å (146°), all opposed. The moments within atomic spheres, whose radii are about 0.4 of each atom's shortest bond and so grow with it, are Gd ±6.79, Fe ±3.83 μB.", "This is the lowest state found from 37 collinear starts. On the structure relaxed from parallel spins, rougher runs with fewer k-points give the states these energies in meV per Gd or Fe atom, by the share of pairs that are opposed: this order (all of Fe–Fe at 3.89 Å, all at 3.92 Å, all of Gd–Gd at 3.79 Å and all at 3.97 Å), −129; all of Fe–Fe at 3.89 Å, all at 3.92 Å, all of Gd–Gd at 3.79 Å and none at 3.97 Å, −128; all of Fe–Fe at 3.89 Å, all at 3.92 Å, half of Gd–Gd at 3.79 Å and half at 3.97 Å, −128; Fe opposed to Gd, −21; parallel, 0. With each relaxed and with the full k-points, this state lies 132 meV per Gd or Fe atom below parallel spins. The list leaves out further states, from −128 up.", "Occupations of the d shells' natural orbitals, out of 1 for each spin, with U = 3.5 eV on Fe: Fe, majority 1.00 × 3, 0.99 × 2 and minority 0.31, 0.29, 0.11, 0.10 × 2.", "Band gap (PBE+U): 2.10 eV, direct, at the zone-boundary point k = (0, 0.5, 0.5). Here k is in the reciprocal axes of the conventional cell."]}, "run_times": {"this_calculation": ["PBE+U single point, 27 runs (spin-polarised): from 17 s to 2.0 min (both of those: 20 atoms, 36 k-points) on 4 vCPUs (AMD EPYC), summing to 17 min.", "PBE+U single point, 20 runs (spin-polarised): from 9 s (20 atoms, 72 k-points, light settings) to 56 s (20 atoms, 180 k-points) on 16 vCPUs, summing to 7.8 min.", "PBE+U search for the lowest filling of the orbitals, 2 runs (20 atoms, 18 k-points, spin-polarised, light settings): 29 s each on 4 vCPUs (AMD EPYC).", "PBE+U relaxation, 5 runs (20 atoms, spin-polarised): from 31 s (72 k-points, 2 steps) to 14 min (90 k-points, 18 steps) on 16 vCPUs (AMD EPYC), summing to 18 min.", "PBE+U relaxation, with its SCF unconverged (20 atoms, 90 k-points, spin-polarised, 1 step): 2.4 min on 16 vCPUs (Intel Xeon).", "PBE+U single point with band energies, 2 runs (20 atoms, 180 k-points, spin-polarised): 36 s (bands at 5 k-points) and 61 s (bands at 102 k-points) on 16 vCPUs (AMD EPYC).", "Together these used 9.3 vCPU-hours."]}}